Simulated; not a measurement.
{"series": "Al(EtCp)Cl2* → AlCl2* + (EtCp)* (EtCp is ethylcyclopentadienyl, C7H9), on the clean faces of conductors", "what_changes": "the face", "about": "These values are gathered from the members' own records, and the series may have further members that aren't given here. A pair of members is compared in the methods that have both. The methods disagree on it if two put it in opposite orders, each by more than any stated margin, and it's otherwise too close to tell if one is within that margin. Signs are counted likewise. A percentage is null where the mean size is within the margin. Agreement between methods doesn't show that they're right.", "quantities": [{"quantity": "the reaction's energy, in eV", "methods_and_checks": ["Plane-wave PAW DFT. rev-vdW-DF2 made the structures and vibrations, from starts that learned potentials proposed, and r²SCAN+rVV10, optB88-vdW and RPBE are single points on those structures. optB88-vdW is close kin to rev-vdW-DF2, so their agreement shows little, and RPBE has no dispersion, so it binds large fragments too weakly. A star marks what is adsorbed. Each fragment is alone in its cell on a clean face, where a film that grows is crowded and rough. Energies are electronic, with no zero-point energy unless they say so. Against 9 binding energies of H, O and small molecules on Ru, Rh and Ir, derived from measurements, the mean absolute error was 0.33 eV (29% of the mean size) in rev-vdW-DF2, 0.49 (43%) in r²SCAN+rVV10, 0.33 (29%) in optB88-vdW and 0.29 (25%) in RPBE. In rev-vdW-DF2, all of them were too strong. RPBE's error is mostly that of NH₃ and two alkanes, which it binds too weakly or not at all. In rev-vdW-DF2, 7 differences between them of over 0.2 eV (0.61 on average) were 25% off, and 100% had the right sign. So rev-vdW-DF2 missed our pass mark (0.2 eV and 25%, with differences under 50% off and 85% right in sign). Trends between faces are barely tested. No measured case had a halogen, a precursor or a large ligand, or was on Mo or a compound. In all 26 whole reactions that were checked against tabulated enthalpies (of metal halides, carbonyls and RuO₄), all four methods put the way from the gaseous precursor to the film too far uphill, by a mean 1.6 to 1.9 eV a molecule (47% to 57% of the mean size). Their spread doesn't show this error, and how it's shared among the steps is unknown."], "members": [{"member": "CoAl(110)", "note": "Al(EtCp)Cl2* has a ring that lies on the slab, and holds its Al by only one carbon, so it's well on the way to splitting.", "rev-vdW-DF2": 0.31, "r²SCAN+rVV10": 0.46, "optB88-vdW": 0.25, "RPBE": -0.03}, {"member": "IrAl(110)", "note": "Al(EtCp)Cl2* has a ring that lies on the slab, and holds its Al by only one carbon, so it's well on the way to splitting.", "rev-vdW-DF2": 0.03, "r²SCAN+rVV10": 0.23, "optB88-vdW": -0.08, "RPBE": -0.27}, {"member": "NiAl(100)", "note": "Al(EtCp)Cl2* has a ring that lies on the slab, and holds its Al by only one carbon, so it's well on the way to splitting.", "rev-vdW-DF2": -0.43, "r²SCAN+rVV10": -0.3, "optB88-vdW": -0.47, "RPBE": -0.63}, {"member": "NiAl(110)", "rev-vdW-DF2": 0.05, "r²SCAN+rVV10": -0.18, "optB88-vdW": 0.27, "RPBE": 0.22}, {"member": "Ni₂Al₃(10-11)", "rev-vdW-DF2": -0.31, "r²SCAN+rVV10": -0.2, "optB88-vdW": -0.3, "RPBE": -0.26}, {"member": "RuAl(100)", "rev-vdW-DF2": 0.42, "r²SCAN+rVV10": 0.41, "optB88-vdW": 0.44, "RPBE": 0.09}, {"member": "RuAl(110)", "note": "Al(EtCp)Cl2* has a ring that lies on the slab, and holds its Al by only one carbon, so it's well on the way to splitting.", "rev-vdW-DF2": 0.04, "r²SCAN+rVV10": -0.03, "optB88-vdW": 0.1, "RPBE": -0.28}], "agreement": {"margin": 0.05, "all methods but RPBE": {"on_each_member's_sign": {"agree": 4, "disagree": 2, "too_close_to_tell": 1}, "on_each_pair's_order": {"agree": 15, "disagree": 3, "too_close_to_tell": 3}}, "all methods": {"on_each_member's_sign": {"agree": 3, "disagree": 3, "too_close_to_tell": 1}, "on_each_pair's_order": {"agree": 12, "disagree": 5, "too_close_to_tell": 4}}, "r²SCAN+rVV10 against rev-vdW-DF2": {"on_each_member's_sign": {"agree": 4, "disagree": 0, "too_close_to_tell": 3}, "on_each_pair's_order": {"agree": 16, "disagree": 0, "too_close_to_tell": 5}, "mean_difference": 0.04, "mean_absolute_difference_as_percent_of_the_mean_size": 56.6, "mean_absolute_difference_in_changes_between_members_as_percent_of_their_mean_size": 49.1}, "optB88-vdW against rev-vdW-DF2": {"on_each_member's_sign": {"agree": 4, "disagree": 0, "too_close_to_tell": 3}, "on_each_pair's_order": {"agree": 17, "disagree": 0, "too_close_to_tell": 4}, "mean_difference": 0.0143, "mean_absolute_difference_as_percent_of_the_mean_size": 32.7, "mean_absolute_difference_in_changes_between_members_as_percent_of_their_mean_size": 33.9}, "RPBE against rev-vdW-DF2": {"on_each_member's_sign": {"agree": 3, "disagree": 0, "too_close_to_tell": 4}, "on_each_pair's_order": {"agree": 14, "disagree": 2, "too_close_to_tell": 5}, "mean_difference": -0.181, "mean_absolute_difference_as_percent_of_the_mean_size": 107.5, "mean_absolute_difference_in_changes_between_members_as_percent_of_their_mean_size": 63.3}}}, {"quantity": "the barrier, as the rise from the reactants to the highest of them, the top and the products, in eV", "methods_and_checks": ["Plane-wave PAW DFT. rev-vdW-DF2 made the structures and vibrations, from starts that learned potentials proposed, and r²SCAN+rVV10, optB88-vdW and RPBE are single points on those structures. optB88-vdW is close kin to rev-vdW-DF2, so their agreement shows little, and RPBE has no dispersion, so it binds large fragments too weakly. A star marks what is adsorbed. Each fragment is alone in its cell on a clean face, where a film that grows is crowded and rough. Energies are electronic, with no zero-point energy unless they say so. Against 15 barriers of small molecules on Ru, Rh, Ir and NiAl, derived from measurements (three are those of functionals that match molecular beams, one of them RPBE), the mean absolute error was 0.41 eV (46% of the mean size) in rev-vdW-DF2, 0.50 (55%) in r²SCAN+rVV10, 0.35 (39%) in optB88-vdW and 0.16 (18%) in RPBE. On average rev-vdW-DF2 put the 7 from the gas 0.56 eV (77%) too low, the 5 splittings on the surface 0.29 eV (31%) too low and the 3 recombinations 0.28 eV (22%) too high. In rev-vdW-DF2, 29 differences between them of over 0.2 eV (0.87 on average) were 58% off, and 86% had the right sign. So rev-vdW-DF2 missed our pass mark (0.2 eV and 25%, with differences under 50% off and 85% right in sign). RPBE met it. Trends between faces are barely tested. No measured case had a halogen, a precursor or a large ligand, or was on Mo or a silicide. In all 26 whole reactions that were checked against tabulated enthalpies (of metal halides, carbonyls and RuO₄), all four methods put the way from the gaseous precursor to the film too far uphill, by a mean 1.6 to 1.9 eV a molecule (47% to 57% of the mean size). Their spread doesn't show this error, and how it's shared among the steps is unknown."], "members": [{"member": "CoAl(110)", "note": "Al(EtCp)Cl2* has a ring that lies on the slab, and holds its Al by only one carbon, so it's well on the way to splitting. The top has a moment, but r²SCAN+rVV10 would make the whole slab a magnet. So that method ran without spin, and its energy includes rev-vdW-DF2's change with spin, of -0.01 eV. The top had the program's warning on its electronic state: unconfirmed state.", "rev-vdW-DF2": 0.59, "r²SCAN+rVV10": 0.69, "optB88-vdW": 0.55, "RPBE": 0.3}, {"member": "IrAl(110)", "note": "Al(EtCp)Cl2* has a ring that lies on the slab, and holds its Al by only one carbon, so it's well on the way to splitting.", "r²SCAN+rVV10": 0.77, "optB88-vdW": 0.56, "RPBE": 0.58}, {"member": "NiAl(100)", "note": "Al(EtCp)Cl2* has a ring that lies on the slab, and holds its Al by only one carbon, so it's well on the way to splitting.", "rev-vdW-DF2": 0.04, "r²SCAN+rVV10": 0.09, "optB88-vdW": 0.04, "RPBE": 0.02}, {"member": "NiAl(110)", "note": "The Al–C distance is already 2.62 Å in the minimum before this saddle, which is past what counts as a bond. On a rigid slab the saddle has no imaginary mode, so its lowest one is left out of the rates.", "rev-vdW-DF2": 0.34, "r²SCAN+rVV10": 0.19, "optB88-vdW": 0.51, "RPBE": 0.51}, {"member": "Ni₂Al₃(10-11)", "rev-vdW-DF2": 0.46, "r²SCAN+rVV10": 0.46, "optB88-vdW": 0.51, "RPBE": 0.71}, {"member": "RuAl(100)", "r²SCAN+rVV10": 0.96, "optB88-vdW": 1.01, "RPBE": 0.82}, {"member": "RuAl(110)", "note": "Al(EtCp)Cl2* has a ring that lies on the slab, and holds its Al by only one carbon, so it's well on the way to splitting.", "rev-vdW-DF2": 0.38, "r²SCAN+rVV10": 0.43, "optB88-vdW": 0.4, "RPBE": 0.27}]}]}